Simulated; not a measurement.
{"material": "amorphous SiO₂/largely crystalline HfO₂ with an oxide layer of 75% Na and 25% Sn", "family": "dipole layers between amorphous silica and largely crystalline hafnia", "design": {"dopant": "Sn", "codopant": "Na", "share": 75}, "added_cations_1e14_per_cm2": {"Na": 5.44, "Sn": 1.81}, "method": "Learned potentials made this structure. NEP89 quenched the two films, and PET-MAD relaxed them, and then, with every mass set to 25 u, melted the middle of the stack at 5000 K, held it at 3200 K for 4.5 ps, cooled it to 1400 K in 9 ps and then to 100 K, and relaxed it. r²SCAN at 500 eV (PAW, Γ point, dipole correction) then relaxed it for up to 12 steps, towards 0.12 eV/Å. Atoms tagged 0 stayed where the potentials put them, and those tagged 2 moved as one body. The undoped stacks' and crystalline oxides' values were calculated beforehand in the DFT code, with the same PAW files. A threshold shift is the vacuum step of a blank, which is the same stack with a layer of HfO₂, less this stack's.", "check_against_measurements": "This method missed its check: for six elements, differences between mean shifts were 0.32 V off, where 0.25 was allowed and predicting no change gives 0.44. That supports a large change's direction, and not its size. The other quantities are unchecked. No measured shift was compared for Na. No measured shift was compared for Sn.", "limits": "There is no silicon channel, gate metal or fixed charge, and the layer was put at the interface by hand. The potentials have no explicit long-range electrostatics. PET-MAD's energies favour large dipoles more than r²SCAN's do, so it probably exaggerates differences between layers. The slab's free faces can set its gap. The melt's height is fixed by an assumed volume for each oxide, which the added thickness mostly repeats.", "note": "This is one small glass. Its step scatters from glass to glass by 0.6 to 1.2 V, depending on the layer, so only the mean of many is a prediction. A state's shares are as the DFT code divides it among the atoms, and another division would give other shares.", "zero_of_the_shifts": "The blank only adds HfO₂ to HfO₂, which should shift nothing, yet its vacuum step lies 0.26 ± 0.05 V from that of the stack with no layer, for an unknown cause. So the zero of these shifts is unsure by about that much, and those from the blank were mostly more negative than the measured ones.", "threshold_shift_of_all_cells_V": {"mean": -1.238, "standard_error": 0.077, "cells": 121, "mean_from_the_stack_with_no_layer": -0.966}, "r2SCAN": {"vacuum_step_hafnia_less_silica_eV": -0.174, "slab_gap_eV": 3.373, "highest_filled_state_shares": {"O": 0.94, "Si": 0.05, "Hf": 0.01, "Na": 0.01, "Sn": 0.0}, "lowest_empty_state_shares": {"O": 0.57, "Si": 0.02, "Hf": 0.11, "Na": 0.04, "Sn": 0.26}, "threshold_shift_V": -1.215, "largest_force_left_eV_per_angstrom": 0.108, "dopants": {"Na": {"effective_coordination_number": 4.42, "oxygen_bond_angstrom": 2.448, "share_of_its_oxygens_on_Si": 0.74, "share_of_its_oxygens_on_Hf": 0.33}, "Sn": {"effective_coordination_number": 5.37, "oxygen_bond_angstrom": 2.039, "share_of_its_oxygens_on_Si": 0.4, "share_of_its_oxygens_on_Hf": 0.5}}, "Si_O_Si_bridges": 42, "oxygens_on_one_Si": 12, "O_O_bonds": 0}, "structure_from_the_learned_potentials": {"cell_angstrom": [10.5, 10.5, 28.0], "elements": "O O O Si O O Si Si O O O O O O Si O O Si Si O O O Si O O Si Si Si Si O O O Si Si O O O O O O O O O Si O Si O O O O O O Si Si Si O Si O Si O Si O O Si O Si Si O O O O O O O Hf O O O Hf O O O Hf O O O O Hf Hf Hf O Hf Hf Hf O Hf Hf O Hf O Hf Hf O O O Hf Hf O O O O O Hf O O O Hf O O O Hf Hf O Hf O Hf Hf O O O O O O O O O Hf O O O O O O O O Na Sn O O O Na Na Na Na Na O O O Sn", "tags": "001010111011001110000110000011110101011110001100110011000111111100001100212122211211121222112121112111212212211112122212222121111112221122221212111111111111111", "positions_angstrom": [[1.993, 1.491, 8.738], [4.124, 2.274, 7.342], [2.712, 9.345, 11.689], [9.264, 4.665, 5.817], [8.903, 9.311, 10.168], [5.684, 2.677, 5.31], [5.942, 10.039, 8.963], [3.147, 3.037, 11.29], [8.814, 1.156, 11.026], [8.797, 4.752, 7.372], [7.043, 8.974, 12.138], [0.902, 5.713, 9.53], [2.145, 7.383, 7.802], [10.11, 0.345, 8.494], [6.789, 4.557, 10.956], [0.613, 0.092, 10.948], [3.56, 3.328, 9.7], [0.971, 0.713, 7.731], [4.201, 2.12, 5.736], [4.209, 0.537, 5.374], [8.827, 8.846, 5.827], [6.608, 2.914, 11.156], [9.762, 0.149, 10.093], [0.707, 1.694, 6.448], [6.186, 9.282, 5.806], [2.077, 8.446, 6.569], [9.853, 7.606, 6.137], [4.667, 9.713, 6.194], [7.591, 1.928, 10.292], [4.917, 10.229, 12.888], [8.206, 4.72, 11.755], [6.944, 4.829, 9.27], [0.854, 7.152, 8.766], [9.011, 6.127, 12.068], [7.365, 2.613, 7.441], [5.653, 5.52, 11.459], [4.688, 10.034, 7.783], [6.536, 8.521, 9.546], [0.25, 8.414, 12.458], [1.037, 8.281, 9.894], [4.708, 9.993, 10.213], [10.065, 7.369, 7.763], [2.804, 2.816, 5.163], [7.881, 3.848, 8.359], [6.587, 0.924, 9.582], [7.831, 3.146, 15.576], [1.689, 9.894, 7.174], [1.978, 3.761, 7.44], [0.042, 5.624, 11.978], [8.351, 7.013, 10.839], [3.549, 8.567, 5.894], [7.71, 10.076, 7.83], [3.921, 10.42, 11.546], [1.367, 5.306, 11.086], [2.926, 2.761, 8.309], [8.186, 3.61, 5.144], [1.425, 3.113, 6.054], [4.72, 7.641, 12.741], [7.671, 8.492, 10.753], [7.857, 4.77, 15.672], [5.751, 8.793, 13.167], [8.12, 2.439, 14.214], [6.438, 8.443, 14.599], [1.128, 9.065, 11.356], [9.304, 6.249, 5.401], [7.235, 2.443, 5.819], [7.643, 9.903, 6.22], [7.726, 0.898, 5.528], [8.596, 2.956, 9.483], [1.602, 3.667, 11.313], [0.268, 4.088, 5.484], [0.856, 7.983, 5.585], [8.18, 4.84, 22.803], [9.497, 8.064, 19.124], [1.636, 3.088, 22.427], [1.109, 10.063, 17.686], [8.178, 1.341, 22.799], [0.164, 10.089, 21.042], [9.551, 8.338, 21.328], [4.022, 1.554, 19.082], [1.015, 8.572, 15.425], [0.162, 3.09, 21.04], [2.147, 10.292, 15.994], [1.228, 2.432, 17.78], [4.123, 4.876, 19.258], [2.887, 10.096, 20.844], [1.345, 6.966, 17.399], [1.637, 10.089, 22.43], [1.637, 6.587, 22.423], [6.887, 6.588, 22.431], [3.728, 0.926, 16.05], [2.771, 3.219, 18.759], [4.303, 8.34, 21.326], [5.137, 8.304, 17.501], [2.931, 8.341, 22.796], [7.621, 10.238, 18.731], [2.794, 6.338, 18.819], [4.036, 8.1, 19.094], [6.884, 3.088, 22.428], [9.27, 1.36, 19.152], [5.417, 4.838, 16.689], [8.019, 3.181, 18.801], [0.488, 1.34, 22.856], [9.154, 4.904, 19.138], [2.931, 4.838, 22.794], [9.55, 1.339, 21.328], [7.922, 6.589, 18.606], [5.74, 8.342, 22.856], [5.413, 3.088, 21.038], [6.381, 6.763, 16.992], [6.857, 8.329, 18.902], [0.557, 0.849, 15.423], [5.045, 1.548, 17.365], [2.889, 6.59, 20.84], [4.041, 3.434, 17.146], [5.415, 6.59, 21.041], [4.298, 1.338, 21.328], [0.49, 4.841, 22.853], [6.742, 1.604, 18.703], [8.139, 10.089, 20.845], [6.886, 10.089, 22.428], [9.549, 4.839, 21.328], [8.181, 8.339, 22.801], [7.413, 6.674, 15.105], [0.49, 8.336, 22.854], [10.334, 8.406, 17.342], [10.305, 1.225, 17.272], [8.858, 2.748, 16.87], [2.685, 5.814, 14.285], [3.877, 6.272, 16.998], [8.869, 7.092, 16.713], [8.137, 6.589, 20.845], [0.165, 6.588, 21.034], [5.739, 4.839, 22.853], [5.92, 10.146, 17.401], [6.289, 2.841, 16.154], [4.302, 4.838, 21.324], [5.737, 1.338, 22.854], [2.884, 3.084, 20.841], [2.93, 1.34, 22.804], [1.574, 4.818, 18.951], [8.135, 3.092, 20.844], [8.946, 10.026, 17.213], [5.417, 10.09, 21.035], [5.583, 5.544, 14.682], [4.043, 7.624, 10.392], [2.473, 7.139, 15.657], [4.006, 3.692, 12.502], [3.619, 8.73, 16.098], [2.746, 6.047, 11.45], [7.821, 6.945, 8.413], [5.746, 2.151, 13.426], [9.632, 2.914, 12.593], [0.087, 4.744, 17.348], [9.925, 9.657, 14.014], [8.573, 6.676, 13.506], [3.333, 1.436, 11.561], [6.752, 4.681, 18.293], [4.218, 5.688, 12.953]]}, "structure_after_r2SCAN": {"cell_angstrom": [10.5, 10.5, 28.0], "elements": "O O O Si O O Si Si O O O O O O Si O O Si Si O O O Si O O Si Si Si Si O O O Si Si O O O O O O O O O Si O Si O O O O O O Si Si Si O Si O Si O Si O O Si O Si Si O O O O O O O Hf O O O Hf O O O Hf O O O O Hf Hf Hf O Hf Hf Hf O Hf Hf O Hf O Hf Hf O O O Hf Hf O O O O O Hf O O O Hf O O O Hf Hf O Hf O Hf Hf O O O O O O O O O Hf O O O O O O O O Na Sn O O O Na Na Na Na Na O O O Sn", "tags": "001010111011001110000110000011110101011110001100110011000111111100001100212122211211121222112121112111212212211112122212222121111112221122221212111111111111111", "positions_angstrom": [[1.993, 1.491, 8.738], [4.124, 2.274, 7.342], [2.612, 9.368, 11.723], [9.264, 4.665, 5.817], [8.847, 9.318, 10.14], [5.684, 2.677, 5.31], [5.886, 10.041, 8.971], [3.064, 3.039, 11.234], [8.748, 1.148, 11.019], [8.797, 4.752, 7.372], [6.978, 8.978, 12.067], [0.793, 5.701, 9.472], [2.145, 7.383, 7.802], [10.11, 0.345, 8.494], [6.713, 4.576, 10.895], [0.534, 0.087, 10.95], [3.553, 3.344, 9.68], [0.971, 0.713, 7.731], [4.201, 2.12, 5.736], [4.209, 0.537, 5.374], [8.827, 8.846, 5.827], [6.512, 2.944, 11.07], [9.698, 0.159, 10.073], [0.707, 1.694, 6.448], [6.186, 9.282, 5.806], [2.077, 8.446, 6.569], [9.853, 7.606, 6.137], [4.667, 9.713, 6.194], [7.531, 1.939, 10.293], [4.841, 10.26, 12.797], [8.098, 4.762, 11.738], [6.922, 4.842, 9.215], [0.854, 7.152, 8.766], [8.945, 6.16, 11.967], [7.365, 2.613, 7.441], [5.545, 5.54, 11.316], [4.688, 10.034, 7.783], [6.467, 8.518, 9.492], [0.141, 8.326, 12.319], [1.063, 8.317, 9.837], [4.617, 9.982, 10.173], [10.065, 7.369, 7.763], [2.804, 2.816, 5.163], [7.881, 3.848, 8.359], [6.542, 0.909, 9.588], [7.508, 3.148, 15.114], [1.689, 9.894, 7.174], [1.978, 3.761, 7.44], [-0.039, 5.597, 11.914], [8.293, 7.0, 10.693], [3.549, 8.567, 5.894], [7.71, 10.076, 7.83], [3.821, 10.424, 11.492], [1.278, 5.283, 11.011], [2.926, 2.761, 8.309], [8.186, 3.61, 5.144], [1.425, 3.113, 6.054], [4.629, 7.668, 12.529], [7.612, 8.479, 10.682], [7.854, 4.724, 15.027], [5.628, 8.812, 13.04], [7.704, 2.246, 13.847], [6.213, 8.448, 14.499], [1.059, 9.058, 11.311], [9.304, 6.249, 5.401], [7.235, 2.443, 5.819], [7.643, 9.903, 6.22], [7.726, 0.898, 5.528], [8.573, 2.952, 9.493], [1.518, 3.649, 11.221], [0.268, 4.088, 5.484], [0.856, 7.983, 5.585], [7.867, 4.921, 22.276], [9.192, 8.183, 18.65], [1.323, 3.168, 21.9], [0.805, 10.178, 17.15], [7.864, 1.422, 22.272], [-0.149, 10.169, 20.515], [9.238, 8.418, 20.801], [3.673, 1.625, 18.564], [0.648, 8.671, 14.973], [-0.151, 3.17, 20.513], [1.821, 10.401, 15.436], [0.849, 2.536, 17.267], [3.855, 4.981, 18.637], [2.574, 10.176, 20.317], [1.029, 7.08, 16.924], [1.323, 10.169, 21.902], [1.324, 6.668, 21.896], [6.574, 6.669, 21.904], [3.426, 0.999, 15.508], [2.388, 3.284, 18.241], [3.989, 8.421, 20.798], [4.869, 8.378, 16.941], [2.618, 8.421, 22.268], [7.303, 10.32, 18.213], [2.476, 6.462, 18.299], [3.756, 8.195, 18.547], [6.57, 3.168, 21.901], [8.953, 1.4, 18.633], [4.958, 4.901, 16.473], [7.718, 3.225, 18.297], [0.174, 1.42, 22.328], [8.854, 4.962, 18.635], [2.618, 4.918, 22.267], [9.237, 1.419, 20.801], [7.61, 6.653, 18.177], [5.426, 8.423, 22.329], [5.099, 3.168, 20.51], [6.099, 6.753, 16.644], [6.55, 8.436, 18.383], [0.221, 0.97, 14.871], [4.712, 1.607, 16.879], [2.576, 6.671, 20.312], [3.608, 3.446, 16.615], [5.102, 6.671, 20.514], [3.985, 1.418, 20.801], [0.176, 4.922, 22.326], [6.405, 1.677, 18.226], [7.825, 10.17, 20.317], [6.572, 10.169, 21.901], [9.235, 4.92, 20.801], [7.868, 8.419, 22.274], [7.205, 6.597, 14.82], [0.176, 8.416, 22.327], [10.014, 8.509, 16.874], [9.978, 1.284, 16.74], [8.522, 2.752, 16.396], [2.427, 5.838, 13.935], [3.551, 6.446, 16.487], [8.604, 7.074, 16.333], [7.824, 6.669, 20.318], [-0.148, 6.669, 20.507], [5.425, 4.919, 22.325], [5.612, 10.242, 16.874], [5.972, 3.004, 15.758], [3.988, 4.919, 20.796], [5.423, 1.419, 22.327], [2.57, 3.165, 20.314], [2.616, 1.421, 22.276], [1.274, 4.922, 18.43], [7.821, 3.173, 20.317], [8.625, 10.077, 16.67], [5.104, 10.17, 20.508], [5.353, 5.536, 14.451], [4.018, 7.602, 10.232], [2.111, 7.268, 15.162], [3.898, 3.704, 12.434], [3.29, 8.841, 15.538], [2.675, 6.035, 11.252], [7.786, 6.941, 8.35], [5.391, 2.079, 13.324], [9.609, 2.734, 12.679], [-0.26, 4.868, 16.798], [9.373, 9.588, 13.617], [8.471, 6.874, 13.314], [3.241, 1.44, 11.51], [6.444, 4.716, 17.891], [4.095, 5.708, 12.783]]}, "run_times": ["melt and quench of 2 cells with the learned potential PET-MAD, 64 runs (159 atoms): 3,221 to 5,228 s each on 4 vCPUs (AMD EPYC, Intel Xeon).", "r²SCAN relaxation, 124 runs (159 atoms): 97 to 925 s each on 16 vCPUs (AMD EPYC, Intel Xeon).", "HSE06 single point, 4 runs (159 atoms): 355 to 766 s each on 16 vCPUs (AMD EPYC, Intel Xeon)."]}